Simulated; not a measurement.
{"formula": "PtCu6Ga2", "space_group": "C2/c", "property": "plasma frequency and Fermi velocity", "method": {"name": "r²SCAN", "program": "The DFT code and BoltzTraP2 26.3.1", "known_error": "In our tests on 28 metals, its plasma frequencies missed the measured ones by 13% in the median and were mostly too high, most of all in the magnets Fe and FeSn, at 1.7 and 2.6 times the measured."}, "notes": ["BoltzTraP2 interpolated the bands from 5083 irreducible k-points. The sums over the Fermi surface are at 300 K, without spin–orbit coupling. The plasma frequency is Drude's, unscreened. All electrons are taken to have one mean free path λ, which isn't calculated. Correlations that make electrons heavier are left out."], "values": {"plasma_frequency_eV": 5.2, "rms_fermi_velocity_1e5_m_per_s": 6.59, "resistivity_times_mean_free_path_1e-16_ohm_m2": 13.0, "lowest_plasma_frequency_eV": 4.3, "highest_plasma_frequency_eV": 6.15, "resistivity_times_mean_free_path_along_best_axis_1e-16_ohm_m2": 9.83, "resistivity_times_mean_free_path_along_worst_axis_1e-16_ohm_m2": 17.4}, "structure": {"cell": {"a": 9.525, "b": 8.892, "c": 6.668, "beta": 125.59}, "sites": [["Pt", "4e", 0, 0.177, 0.25], ["Cu", "8f", 0.0446, 0.3686, 0.9675], ["Cu", "8f", 0.1047, 0.0946, 0.6945], ["Cu", "8f", 0.2296, 0.1524, 0.1361], ["Ga", "8f", 0.1864, 0.4088, 0.4331]], "relaxed_in": "r²SCAN", "starting_structure": "a calculated one from the Alexandria database"}, "ground_state": {"method": "r²SCAN", "program": "dft", "energy_above_hull_meV_per_atom": 68, "magnetic_order": "none"}, "notes_on_the_results": {"notes": ["The plasma frequency is 6.15 eV at 18° from the normal to the bc plane, 4.98 along b and 4.30 at 18° from c, with a root mean square of 5.20. On their own k-mesh, these sums have 0.30 states per eV and atom at the Fermi level.", "The resistivity times λ is 9.83 × 10⁻¹⁶ Ω m² at 16° from the normal to the bc plane, 13.9 along b and 17.4 at 16° from c, with a harmonic mean of 13.0."]}, "run_times": {"this_property": ["r²SCAN single point with band energies, 22 runs (18 atoms, 180 k-points): from 13 s (bands at 88 k-points) to 1.9 min (bands at 508 k-points) on 16 vCPUs, summing to 26 min.", "BoltzTraP2, band interpolation and Boltzmann transport, 4 runs (18 atoms, 7 bands): from 6 s (88 irreducible k-points) to 21 s (1,791 irreducible k-points) on 4 vCPUs (AMD EPYC), summing to 43 s.", "BoltzTraP2, band interpolation and Boltzmann transport (18 atoms, 7 bands, 5,083 irreducible k-points): 2.3 min on 32 vCPUs (AMD EPYC).", "Together these used 8.2 vCPU-hours."]}}